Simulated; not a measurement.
{"formula": "LiB3O5", "space_group": "Pna2_1", "property": "relaxed structure and ground state", "method": {"name": "PBE", "program": "VASP 6.6.1", "in_general": "The crystal is relaxed with density functional theory in VASP, a plane-wave PAW code, using PBE, a GGA functional, with spin. DFT starts from a learned potential's guess (PET-MAD or PET-OMat) where that lies near the starting structure, and from the starting structure too where the guess goes far. A few collinear magnetic orders are tried wherever a moment survives, and the relaxation keeps the starting symmetry unless such an order lowers it. All this is at 0 K, for perfectly ordered crystals, without zero-point energy, spin–orbit coupling, a Hubbard U or long-range dispersion forces. VASP gives the energies, forces and stresses, and our own optimiser moves the atoms and the cell, with the stress corrected for the finite cutoff."}, "values": {"volume_Å3_per_atom": 9.2, "density_g_per_cm3": 2.39, "formation_energy_eV_per_atom": -2.413, "band_gap_eV": 6.38, "least_direct_gap_eV": 6.38, "magnetic_order": "none"}, "structure": {"cell": {"a": 8.513, "b": 7.406, "c": 5.255}, "sites": [["Li", "4a", 0.0814, 0.0689, 0], ["B", "4a", 0.0093, 0.6647, 0.1288], ["B", "4a", 0.1592, 0.7471, 0.7548], ["B", "4a", 0.1921, 0.4409, 0.9359], ["O", "4a", 0.0588, 0.798, 0.9547], ["O", "4a", 0.0829, 0.503, 0.1324], ["O", "4a", 0.1136, 0.293, 0.7877], ["O", "4a", 0.1651, 0.8717, 0.5614], ["O", "4a", 0.2401, 0.5879, 0.7565]], "relaxed_in": "PBE", "starting_structure": "a measured one from the Crystallography Open Database", "before_relaxation": {"space_group": "Pna2_1", "cell": {"a": 8.444, "b": 7.378, "c": 5.142}, "sites": [["Li", "4a", 0.0872, 0.0667, 0], ["B", "4a", 0.0097, 0.6643, 0.1448], ["B", "4a", 0.1571, 0.7485, 0.7651], ["B", "4a", 0.1943, 0.4432, 0.9481], ["O", "4a", 0.0581, 0.7978, 0.9694], ["O", "4a", 0.0865, 0.5044, 0.152], ["O", "4a", 0.1161, 0.2954, 0.8008], ["O", "4a", 0.1613, 0.8748, 0.5707], ["O", "4a", 0.2388, 0.5903, 0.7646]]}}, "measured": ["Measured at 293 K: a = 8.444 Å, b = 7.378 Å and c = 5.142 Å (Acta Crystallographica B, 1997; COD 2101954). The relaxed volume is 3.4% larger. In the measured cell, the relaxed fractional coordinates put every atom within 0.08 Å of its measured place."], "notes_on_the_results": {"notes": ["Relaxed LiB₃O₅: space group Pna2_1, 36 atoms in the primitive cell, 9.20 Å³ per atom, 2.39 g/cm³", "Neighbours: Li has 4 O at 2.02 to 2.17 Å [LiO₄, with angles of 93 to 140°; 2 more O at 2.82 to 2.85 Å]. B1 and B2 have 3 O at 1.35 to 1.41 Å. B3 has 4 O (1 at 1.46, 1 at 1.48 and 2 at 1.50 Å). O1, O3, O4 and O5 have 2 B at 1.36 to 1.50 Å (119 to 126° apart) and 1 Li at 2.02 to 2.17 Å. O2 has 2 B at 1.35 and 1.46 Å (124° apart). The shortest Li–Li distance is 3.14 Å.", "Formation energy: −2.413 eV per atom, from bcc Li (space group Im-3m), α-rhombohedral B (space group R-3m) and O₂ molecules.", "Magnetism: no moments survive from a start with parallel spins.", "Band gap (PBE): 6.38 eV, direct, at Γ."]}, "run_times": {"this_calculation": ["The learned potential PET-MAD, first guess at the structure, which DFT may not use (36 atoms): 16 s on 4 vCPUs (Intel Xeon).", "VASP, PBE single point, 2 runs (36 atoms): 56 s (16 k-points, spin-polarised, light settings) and 61 s (60 k-points) on 32 vCPUs.", "The learned potential PET-OMat, finite-difference Hessian to precondition DFT's relaxation (36 atoms): 11 s on 4 vCPUs (Intel Xeon).", "VASP, PBE relaxation (36 atoms, 16 k-points, 4 steps): 2.1 min on 32 vCPUs (Intel Xeon).", "VASP, PBE single point with band energies (36 atoms, 45 k-points, bands at 59 k-points): 2.0 min on 32 vCPUs (AMD EPYC).", "Together these used 3.3 vCPU-hours."]}}